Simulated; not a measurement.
{"formula": "Ca3P2F", "space_group": "C2/c", "property": "Bader charges", "method": {"name": "r²SCAN, with Bader's analysis of the density", "program": "our DFT code", "known_error": "In our tests on over 100 crystals, our DFT code's and VASP's mean charges of an element differed by 0.01 e in the median, and by about 0.3 e at most, in perchlorates, where our DFT code's match a calculation with all the electrons."}, "notes": ["Sites are numbered by element in the order of the structure's list, and are given only where an element's atoms differ by 0.05 e or more.", "A Bader charge is not an oxidation state: in a salt it's usually smaller, and in an alloy it also counts how the atoms share the space.", "Our own script averages the atoms' charges, and gives any maximum of the density on a bond between two like atoms of a non-metal or metalloid to those atoms.", "The remaining notes are on the crystal's structure and ground state.", "The gap in r²SCAN is typically 20 to 30% too narrow, by our tests."], "values": {"mean_charges_e": {"Ca": 1.47, "P": -1.76, "F": -0.88}, "charges_of_unlike_sites_e": {"P1": -1.45, "P2": -2.08}, "mean_basin_volumes_Å3": {"Ca": 14.2, "P": 38.2, "F": 14.6}}, "structure": {"cell": {"a": 5.886, "b": 13.598, "c": 13.561, "beta": 100.15}, "sites": [["Ca", "4e", 0, 0.0003, 0.25], ["Ca", "4e", 0, 0.6169, 0.25], ["Ca", "8f", 0.1826, 0.3132, 0.3743], ["Ca", "8f", 0.2417, 0.0844, 0.0149], ["P", "8f", 0.1494, 0.1936, 0.8176], ["P", "8f", 0.2384, 0.107, 0.4253], ["F", "8f", 0.2079, 0.4973, 0.3371]], "relaxed_in": "r²SCAN", "starting_structure": "a calculated one from the Alexandria database"}, "ground_state": {"method": "r²SCAN", "program": "our DFT code", "energy_above_hull_meV_per_atom": 73, "magnetic_order": "none"}, "run_times": {"this_property": ["Our DFT code, r²SCAN single point with Bader charges (24 atoms, 80 k-points): 15 s on 16 vCPUs (AMD EPYC)."]}}